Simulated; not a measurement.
{"material": "amorphous B₀.₉Al₀.₁O₁.₅ on 4H-SiC", "family": "amorphous insulators on GaN and silicon carbide", "design": {"channel": "4H-SiC", "host": "B", "guest": "Al", "share": 0.1, "nitrogen": 0}, "what": "one periodic stack of amorphous B₀.₉Al₀.₁O₁.₅ and 4H-SiC(0001), with two interfaces", "formula": "Al5B45C120H24O87Si120", "method": "Quenched from the melt with the learned potential PET-MAD, and partly relaxed in r²SCAN with the channel's inner planes held. The barriers use this stack's line-up, HSE06 edges for the channel, and dielectric-dependent PBE0 edges for the vibrating glass. The channel is two mirrored halves, whose backs are capped with hydrogen and face each other across a gap.", "check_against_measurements": {"summary": "Barriers for holes were compared with 18 photoemission values from three groups, mostly of simple oxides on GaN. A change of insulator within one group's values was 0.63 eV off, against 1.03 eV for predicting no change, but among the metal oxides alone it was hardly better than predicting no change. Barriers for electrons failed the same check (1.6 eV off, no better than no change), and oxynitrides, the interface's own dipole and the other properties are unchecked.", "properties": {"barrier for holes": {"bar": "missed, with an error in a change of 0.63 eV, where 0.5 was allowed and predicting no change gives 1.03", "least_change_taken_as_resolved": "0.65 eV"}}, "failed": {"barrier for electrons": "an error in a change of 1.63 eV, against a bar of 0.50 and 1.60 for predicting no change"}}, "known_limit": "Against 12 measured cases on GaN and SiC, ten of this method's conduction edges were within about 0.8 eV, as often high as low. MgO's was about 3 eV too low, and that of an oxide of Al and Ti 1.5 eV too high. So a change in the barrier for electrons between insulators was no better than predicting none.", "caveats": ["By our own rule, a cell is partly crystallised if its cations' strongest Bragg peak is over half a perfect crystal's. Glassy ones have 0.15 to 0.4 of it, and some lie between.", "The hybrid's gaps of these glasses can miss those of real films by about 2 eV either way. Silica's is 9.9 eV against a measured 8.9 (Afanas'ev and Stesmans, 2000), and MgO's barriers on GaN are 2.3 eV for holes and 0.1 for electrons, against a measured 1.2 and 2.8 (Supardan and colleagues, 2019)."], "quench_ps": 14.1, "partly_crystallised": false, "strongest_bragg_peak_of_the_cations": 0.168, "barriers_ev": {"electrons": 3.046, "holes": 3.849}, "r2scan_gap_at_one_k_point_ev": 2.891, "largest_force_left_ev_angstrom": 0.233, "structure_from_learned_potential": {"lattice_angstrom": [[9.228, 5.328, 0.0], [-9.228, 5.328, 0.0], [0.0, 0.0, 46.528]], "sites_fractional": [["Si", 0.9964, 0.4949, 0.59], ["Si", 0.1553, 0.8294, 0.5907], ["Si", 0.9971, 0.0009, 0.5889], ["Si", 0.1667, 0.3325, 0.5877], ["Si", 0.3314, 0.6655, 0.5888], ["Si", 0.3282, 0.1661, 0.5896], ["Si", 0.502, 0.497, 0.5885], ["Si", 0.6668, 0.8346, 0.5891], ["Si", 0.4983, 0.0007, 0.5886], ["Si", 0.6622, 0.3363, 0.5887], ["Si", 0.8357, 0.6687, 0.5876], ["Si", 0.8323, 0.1666, 0.5892], ["C", 0.1627, 0.6651, 0.5769], ["C", 0.3275, 0.9959, 0.5771], ["C", 0.1635, 0.1651, 0.5748], ["C", 0.3355, 0.5011, 0.5756], ["C", 0.4993, 0.8332, 0.576], ["C", 0.4958, 0.3304, 0.5744], ["C", 0.6665, 0.6679, 0.5759], ["C", 0.8298, 0.9993, 0.5751], ["C", 0.6654, 0.169, 0.5762], ["C", 0.8329, 0.4994, 0.5755], ["C", 0.9985, 0.8356, 0.5745], ["C", 0.9986, 0.3326, 0.5753], ["Si", 0.1655, 0.6664, 0.5355], ["Si", 0.3317, 0.9989, 0.5356], ["Si", 0.1661, 0.1662, 0.5348], ["Si", 0.3339, 0.5001, 0.5349], ["Si", 0.5001, 0.8333, 0.535], ["Si", 0.4989, 0.3325, 0.5346], ["Si", 0.6667, 0.6672, 0.5349], ["Si", 0.8326, 0.9996, 0.5348], ["Si", 0.6665, 0.1673, 0.5352], ["Si", 0.8335, 0.4997, 0.5349], ["Si", 0.0003, 0.8342, 0.5346], ["Si", 0.9995, 0.3332, 0.5349], ["C", 0.1667, 0.5, 0.5215], ["C", 0.3333, 0.8333, 0.5215], ["C", 0.1667, 1.0, 0.5215], ["C", 0.3333, 0.3333, 0.5215], ["C", 0.5, 0.6667, 0.5215], ["C", 0.5, 0.1667, 0.5215], ["C", 0.6667, 0.5, 0.5215], ["C", 0.8333, 0.8333, 0.5215], ["C", 0.6667, 1.0, 0.5215], ["C", 0.8333, 0.3333, 0.5215], ["C", 0.0, 0.6667, 0.5215], ["C", 0.0, 0.1667, 0.5215], ["Si", 0.1667, 0.5, 0.4808], ["Si", 0.3333, 0.8333, 0.4808], ["Si", 0.1667, 1.0, 0.4808], ["Si", 0.3333, 0.3333, 0.4808], ["Si", 0.5, 0.6667, 0.4808], ["Si", 0.5, 0.1667, 0.4808], ["Si", 0.6667, 0.5, 0.4808], ["Si", 0.8333, 0.8333, 0.4808], ["Si", 0.6667, 1.0, 0.4808], ["Si", 0.8333, 0.3333, 0.4808], ["Si", 0.0, 0.6667, 0.4808], ["Si", 0.0, 0.1667, 0.4808], ["C", 0.1667, 0.6667, 0.4672], ["C", 0.3333, 0.0, 0.4672], ["C", 0.1667, 0.1667, 0.4672], ["C", 0.3333, 0.5, 0.4672], ["C", 0.5, 0.8333, 0.4672], ["C", 0.5, 0.3333, 0.4672], ["C", 0.6667, 0.6667, 0.4672], ["C", 0.8333, 0.0, 0.4672], ["C", 0.6667, 0.1667, 0.4672], ["C", 0.8333, 0.5, 0.4672], ["C", 0.0, 0.8333, 0.4672], ["C", 0.0, 0.3333, 0.4672], ["Si", 0.1667, 0.6667, 0.4266], ["Si", 0.3333, 0.0, 0.4266], ["Si", 0.1667, 0.1667, 0.4266], ["Si", 0.3333, 0.5, 0.4266], ["Si", 0.5, 0.8333, 0.4266], ["Si", 0.5, 0.3333, 0.4266], ["Si", 0.6667, 0.6667, 0.4266], ["Si", 0.8333, 0.0, 0.4266], ["Si", 0.6667, 0.1667, 0.4266], ["Si", 0.8333, 0.5, 0.4266], ["Si", 0.0, 0.8333, 0.4266], ["Si", 0.0, 0.3333, 0.4266], ["C", 1.0, 0.5, 0.4132], ["C", 0.1667, 0.8333, 0.4132], ["C", 0.0, 0.0, 0.4132], ["C", 0.1667, 0.3333, 0.4132], ["C", 0.3333, 0.6667, 0.4132], ["C", 0.3333, 0.1667, 0.4132], ["C", 0.5, 0.5, 0.4132], ["C", 0.6667, 0.8333, 0.4132], ["C", 0.5, 1.0, 0.4132], ["C", 0.6667, 0.3333, 0.4132], ["C", 0.8333, 0.6667, 0.4132], ["C", 0.8333, 0.1667, 0.4132], ["Si", 1.0, 0.5, 0.3725], ["Si", 0.1667, 0.8333, 0.3725], ["Si", 0.0, 0.0, 0.3725], ["Si", 0.1667, 0.3333, 0.3725], ["Si", 0.3333, 0.6667, 0.3725], ["Si", 0.3333, 0.1667, 0.3725], ["Si", 0.5, 0.5, 0.3725], ["Si", 0.6667, 0.8333, 0.3725], ["Si", 0.5, 1.0, 0.3725], ["Si", 0.6667, 0.3333, 0.3725], ["Si", 0.8333, 0.6667, 0.3725], ["Si", 0.8333, 0.1667, 0.3725], ["C", 0.1667, 0.6667, 0.359], ["C", 0.3333, 0.0, 0.359], ["C", 0.1667, 0.1667, 0.359], ["C", 0.3333, 0.5, 0.359], ["C", 0.5, 0.8333, 0.359], ["C", 0.5, 0.3333, 0.359], ["C", 0.6667, 0.6667, 0.359], ["C", 0.8333, 0.0, 0.359], ["C", 0.6667, 0.1667, 0.359], ["C", 0.8333, 0.5, 0.359], ["C", 0.0, 0.8333, 0.359], ["C", 0.0, 0.3333, 0.359], ["H", 0.1667, 0.6667, 0.336], ["H", 0.3333, 0.0, 0.336], ["H", 0.1667, 0.1667, 0.336], ["H", 0.3333, 0.5, 0.336], ["H", 0.5, 0.8333, 0.336], ["H", 0.5, 0.3333, 0.336], ["H", 0.6667, 0.6667, 0.336], ["H", 0.8333, 0.0, 0.336], ["H", 0.6667, 0.1667, 0.336], ["H", 0.8333, 0.5, 0.336], ["H", 0.0, 0.8333, 0.336], ["H", 0.0, 0.3333, 0.336], ["Si", 0.9913, 0.4977, 0.9992], ["Si", 0.1616, 0.8331, 0.9999], ["Si", 0.003, 0.0072, 0.0001], ["Si", 0.1642, 0.3296, 0.0001], ["Si", 0.3307, 0.6647, 0.9987], ["Si", 0.3345, 0.168, 0.0024], ["Si", 0.5026, 0.5049, 0.0002], ["Si", 0.6672, 0.8425, 0.9998], ["Si", 0.4921, 0.0046, 0.0007], ["Si", 0.6701, 0.3372, 0.001], ["Si", 0.8253, 0.6675, 0.0002], ["Si", 0.8277, 0.1625, 0.0003], ["C", 0.1623, 0.664, 0.0121], ["C", 0.3274, 0.9986, 0.0152], ["C", 0.1684, 0.1685, 0.0148], ["C", 0.3317, 0.4987, 0.0127], ["C", 0.4964, 0.8365, 0.0122], ["C", 0.5023, 0.337, 0.0135], ["C", 0.6638, 0.6735, 0.0139], ["C", 0.8345, 0.0023, 0.0142], ["C", 0.6638, 0.1671, 0.0137], ["C", 0.8319, 0.5043, 0.0144], ["C", 0.995, 0.8345, 0.0124], ["C", 0.9962, 0.3324, 0.0123], ["Si", 0.1658, 0.6659, 0.0535], ["Si", 0.3321, 0.9993, 0.0549], ["Si", 0.1669, 0.1668, 0.0547], ["Si", 0.3331, 0.4997, 0.0537], ["Si", 0.4991, 0.8337, 0.0536], ["Si", 0.5007, 0.3343, 0.0543], ["Si", 0.6663, 0.6683, 0.0542], ["Si", 0.8337, 0.0002, 0.0544], ["Si", 0.6662, 0.1666, 0.0543], ["Si", 0.8334, 0.5011, 0.0545], ["Si", 0.9989, 0.8335, 0.0537], ["Si", 0.9992, 0.3332, 0.0537], ["C", 0.1667, 0.5, 0.0675], ["C", 0.3333, 0.8333, 0.0675], ["C", 0.1667, 1.0, 0.0675], ["C", 0.3333, 0.3333, 0.0675], ["C", 0.5, 0.6667, 0.0675], ["C", 0.5, 0.1667, 0.0675], ["C", 0.6667, 0.5, 0.0675], ["C", 0.8333, 0.8333, 0.0675], ["C", 0.6667, 1.0, 0.0675], ["C", 0.8333, 0.3333, 0.0675], ["C", 0.0, 0.6667, 0.0675], ["C", 0.0, 0.1667, 0.0675], ["Si", 0.1667, 0.5, 0.1082], ["Si", 0.3333, 0.8333, 0.1082], ["Si", 0.1667, 1.0, 0.1082], ["Si", 0.3333, 0.3333, 0.1082], ["Si", 0.5, 0.6667, 0.1082], ["Si", 0.5, 0.1667, 0.1082], ["Si", 0.6667, 0.5, 0.1082], ["Si", 0.8333, 0.8333, 0.1082], ["Si", 0.6667, 1.0, 0.1082], ["Si", 0.8333, 0.3333, 0.1082], ["Si", 0.0, 0.6667, 0.1082], ["Si", 0.0, 0.1667, 0.1082], ["C", 0.1667, 0.6667, 0.1218], ["C", 0.3333, 0.0, 0.1218], ["C", 0.1667, 0.1667, 0.1218], ["C", 0.3333, 0.5, 0.1218], ["C", 0.5, 0.8333, 0.1218], ["C", 0.5, 0.3333, 0.1218], ["C", 0.6667, 0.6667, 0.1218], ["C", 0.8333, 0.0, 0.1218], ["C", 0.6667, 0.1667, 0.1218], ["C", 0.8333, 0.5, 0.1218], ["C", 0.0, 0.8333, 0.1218], ["C", 0.0, 0.3333, 0.1218], ["Si", 0.1667, 0.6667, 0.1624], ["Si", 0.3333, 0.0, 0.1624], ["Si", 0.1667, 0.1667, 0.1624], ["Si", 0.3333, 0.5, 0.1624], ["Si", 0.5, 0.8333, 0.1624], ["Si", 0.5, 0.3333, 0.1624], ["Si", 0.6667, 0.6667, 0.1624], ["Si", 0.8333, 0.0, 0.1624], ["Si", 0.6667, 0.1667, 0.1624], ["Si", 0.8333, 0.5, 0.1624], ["Si", 0.0, 0.8333, 0.1624], ["Si", 0.0, 0.3333, 0.1624], ["C", 1.0, 0.5, 0.1758], ["C", 0.1667, 0.8333, 0.1758], ["C", 0.0, 0.0, 0.1758], ["C", 0.1667, 0.3333, 0.1758], ["C", 0.3333, 0.6667, 0.1758], ["C", 0.3333, 0.1667, 0.1758], ["C", 0.5, 0.5, 0.1758], ["C", 0.6667, 0.8333, 0.1758], ["C", 0.5, 1.0, 0.1758], ["C", 0.6667, 0.3333, 0.1758], ["C", 0.8333, 0.6667, 0.1758], ["C", 0.8333, 0.1667, 0.1758], ["Si", 1.0, 0.5, 0.2165], ["Si", 0.1667, 0.8333, 0.2165], ["Si", 0.0, 0.0, 0.2165], ["Si", 0.1667, 0.3333, 0.2165], ["Si", 0.3333, 0.6667, 0.2165], ["Si", 0.3333, 0.1667, 0.2165], ["Si", 0.5, 0.5, 0.2165], ["Si", 0.6667, 0.8333, 0.2165], ["Si", 0.5, 1.0, 0.2165], ["Si", 0.6667, 0.3333, 0.2165], ["Si", 0.8333, 0.6667, 0.2165], ["Si", 0.8333, 0.1667, 0.2165], ["C", 0.1667, 0.6667, 0.23], ["C", 0.3333, 0.0, 0.23], ["C", 0.1667, 0.1667, 0.23], ["C", 0.3333, 0.5, 0.23], ["C", 0.5, 0.8333, 0.23], ["C", 0.5, 0.3333, 0.23], ["C", 0.6667, 0.6667, 0.23], ["C", 0.8333, 0.0, 0.23], ["C", 0.6667, 0.1667, 0.23], ["C", 0.8333, 0.5, 0.23], ["C", 0.0, 0.8333, 0.23], ["C", 0.0, 0.3333, 0.23], ["H", 0.1667, 0.6667, 0.253], ["H", 0.3333, 0.0, 0.253], ["H", 0.1667, 0.1667, 0.253], ["H", 0.3333, 0.5, 0.253], ["H", 0.5, 0.8333, 0.253], ["H", 0.5, 0.3333, 0.253], ["H", 0.6667, 0.6667, 0.253], ["H", 0.8333, 0.0, 0.253], ["H", 0.6667, 0.1667, 0.253], ["H", 0.8333, 0.5, 0.253], ["H", 0.0, 0.8333, 0.253], ["H", 0.0, 0.3333, 0.253], ["B", 0.4948, 0.1258, 0.739], ["O", 0.3323, 0.6485, 0.9645], ["O", 0.7772, 0.6224, 0.7027], ["B", 0.8498, 0.1336, 0.8653], ["O", 0.3975, 0.0442, 0.6622], ["O", 0.8912, 0.1873, 0.8388], ["O", 0.3211, 0.7799, 0.9248], ["B", 0.6595, 0.5573, 0.7213], ["O", 0.9106, 0.2549, 0.7915], ["B", 0.01, 0.2058, 0.7912], ["O", 0.1517, 0.3011, 0.9654], ["B", 0.6106, 0.8665, 0.7866], ["Al", 0.1903, 0.8277, 0.9299], ["O", 0.7185, 0.108, 0.8754], ["O", 0.6926, 0.3991, 0.7843], ["O", 0.2709, 0.7219, 0.6678], ["Al", 0.9236, 0.6963, 0.8288], ["O", 0.7097, 0.4673, 0.8791], ["O", 0.2402, 0.5284, 0.9209], ["B", 0.7821, 0.4423, 0.8089], ["O", 0.9739, 0.065, 0.7941], ["B", 0.5103, 0.0349, 0.6508], ["B", 0.9993, 0.4452, 0.6525], ["O", 0.5917, 0.9753, 0.7988], ["O", 0.5085, 0.997, 0.6234], ["O", 0.5227, 0.1063, 0.7093], ["B", 0.2894, 0.1523, 0.7247], ["O", 0.7428, 0.0969, 0.7131], ["B", 0.5671, 0.4009, 0.6377], ["B", 0.2272, 0.7587, 0.6924], ["O", 0.1114, 0.6541, 0.7072], ["O", 0.3929, 0.1645, 0.7434], ["O", 0.6551, 0.5424, 0.9227], ["O", 0.4729, 0.025, 0.9657], ["O", 0.4381, 0.0724, 0.8038], ["O", 0.8044, 0.1358, 0.9651], ["B", 0.0381, 0.2093, 0.8987], ["B", 0.815, 0.7048, 0.6789], ["Al", 0.855, 0.025, 0.6417], ["B", 0.3899, 0.3288, 0.8443], ["B", 0.8476, 0.0596, 0.7054], ["O", 0.7935, 0.6474, 0.9651], ["O", 0.8842, 0.5501, 0.7519], ["O", 0.3253, 0.0286, 0.926], ["O", 0.9541, 0.7617, 0.6673], ["Al", 0.3367, 0.2137, 0.6603], ["O", 0.3678, 0.2173, 0.8627], ["B", 0.6514, 0.4813, 0.8543], ["B", 0.7375, 0.4566, 0.7578], ["O", 0.4932, 0.7248, 0.6626], ["B", 0.1419, 0.4889, 0.899], ["O", 0.9568, 0.4806, 0.9641], ["O", 0.3452, 0.16, 0.9671], ["O", 0.3315, 0.664, 0.6236], ["O", 0.7893, 0.333, 0.8243], ["O", 0.916, 0.0428, 0.7287], ["B", 0.0155, 0.5152, 0.6998], ["B", 0.0884, 0.1712, 0.9507], ["Al", 0.4556, 0.5947, 0.7561], ["O", 0.8136, 0.4431, 0.9219], ["O", 0.6939, 0.3493, 0.9659], ["O", 0.108, 0.5761, 0.8838], ["O", 0.3044, 0.1189, 0.6964], ["B", 0.0615, 0.6763, 0.8826], ["O", 0.644, 0.4352, 0.7361], ["B", 0.8574, 0.258, 0.8181], ["O", 0.3459, 0.9971, 0.8767], ["B", 0.5269, 0.0444, 0.7874], ["O", 0.2796, 0.5295, 0.7382], ["O", 0.0803, 0.388, 0.6622], ["O", 0.0724, 0.3457, 0.8908], ["B", 0.9772, 0.7562, 0.6384], ["O", 0.5267, 0.4925, 0.6233], ["B", 0.0365, 0.0382, 0.736], ["O", 0.5154, 0.4565, 0.8493], ["O", 0.6766, 0.8733, 0.9646], ["B", 0.6231, 0.7564, 0.6515], ["B", 0.6598, 0.5707, 0.9513], ["B", 0.3007, 0.6556, 0.9359], ["O", 0.987, 0.4837, 0.6252], ["O", 0.2145, 0.2721, 0.6681], ["O", 0.0929, 0.7582, 0.7709], ["O", 0.6502, 0.3518, 0.6236], ["O", 0.5589, 0.0888, 0.7589], ["O", 0.2369, 0.0092, 0.8329], ["B", 0.6626, 0.0737, 0.9022], ["B", 0.4158, 0.0471, 0.9021], ["O", 0.4047, 0.4656, 0.7831], ["B", 0.371, 0.0297, 0.692], ["O", 0.9362, 0.1006, 0.882], ["O", 0.3236, 0.1706, 0.6237], ["O", 0.6188, 0.0485, 0.6687], ["O", 0.5706, 0.6071, 0.728], ["B", 0.1522, 0.4679, 0.7302], ["O", 0.2933, 0.3079, 0.8235], ["O", 0.0519, 0.7449, 0.9066], ["O", 0.1713, 0.1599, 0.7322], ["O", 0.556, 0.1062, 0.9087], ["O", 0.0195, 0.0388, 0.9652], ["O", 0.0895, 0.1691, 0.9218], ["O", 0.53, 0.5187, 0.9654], ["O", 0.8712, 0.0355, 0.6783], ["O", 0.1588, 0.8399, 0.9657], ["O", 0.1498, 0.3116, 0.7855], ["B", 0.7253, 0.4846, 0.9081], ["O", 0.0246, 0.9128, 0.7469], ["O", 0.7454, 0.5322, 0.8306], ["O", 0.2928, 0.8924, 0.7043], ["O", 0.7039, 0.0075, 0.9221], ["O", 0.5089, 0.7663, 0.7693], ["O", 0.9222, 0.8404, 0.8135], ["O", 0.0234, 0.4137, 0.7192], ["O", 0.0244, 0.7062, 0.857], ["B", 0.3152, 0.0741, 0.857], ["B", 0.2935, 0.0262, 0.8061], ["B", 0.3666, 0.7058, 0.6512], ["B", 0.1601, 0.3311, 0.6507], ["B", 0.8732, 0.9237, 0.8014], ["B", 0.2872, 0.3649, 0.7968], ["O", 0.9335, 0.5757, 0.8016], ["O", 0.8528, 0.6775, 0.6224], ["B", 0.9719, 0.6272, 0.7737], ["B", 0.6347, 0.0848, 0.6971], ["O", 0.1784, 0.3396, 0.6218], ["O", 0.6811, 0.8488, 0.6264], ["B", 0.7261, 0.0046, 0.9507], ["O", 0.8367, 0.1582, 0.6238], ["O", 0.9837, 0.9989, 0.6237], ["O", 0.1139, 0.8131, 0.6258], ["O", 0.7295, 0.8587, 0.7949], ["O", 0.9348, 0.4769, 0.6754], ["B", 0.1079, 0.8928, 0.767], ["O", 0.2091, 0.0038, 0.7825], ["B", 0.8232, 0.4261, 0.9507], ["O", 0.716, 0.7334, 0.6661], ["O", 0.517, 0.3542, 0.6641], ["B", 0.3873, 0.0739, 0.9539]]}, "structure_after_r2scan": {"lattice_angstrom": [[9.228, 5.328, 0.0], [-9.228, 5.328, 0.0], [0.0, 0.0, 46.528]], "sites_fractional": [["Si", 0.0018, 0.4959, 0.59], ["Si", 0.1605, 0.8305, 0.5898], ["Si", 0.001, 0.0002, 0.5884], ["Si", 0.168, 0.3303, 0.5877], ["Si", 0.3352, 0.6664, 0.5887], ["Si", 0.3319, 0.1664, 0.5895], ["Si", 0.505, 0.4969, 0.5884], ["Si", 0.6704, 0.8331, 0.5891], ["Si", 0.5016, 0.0009, 0.5889], ["Si", 0.6657, 0.3362, 0.5884], ["Si", 0.8396, 0.6684, 0.5874], ["Si", 0.835, 0.166, 0.5893], ["C", 0.1669, 0.6656, 0.5767], ["C", 0.3318, 0.997, 0.577], ["C", 0.1669, 0.1648, 0.5746], ["C", 0.337, 0.5002, 0.5761], ["C", 0.503, 0.8336, 0.5763], ["C", 0.4989, 0.3308, 0.5743], ["C", 0.6695, 0.6672, 0.5759], ["C", 0.8325, 0.9985, 0.5751], ["C", 0.668, 0.1686, 0.5763], ["C", 0.8367, 0.4992, 0.5757], ["C", 0.0016, 0.8351, 0.5741], ["C", 0.001, 0.3322, 0.5754], ["Si", 0.1662, 0.6663, 0.5354], ["Si", 0.3325, 0.9992, 0.5356], ["Si", 0.1666, 0.1659, 0.5347], ["Si", 0.3341, 0.4998, 0.5351], ["Si", 0.5009, 0.8334, 0.5351], ["Si", 0.4992, 0.3325, 0.5346], ["Si", 0.6673, 0.6672, 0.5349], ["Si", 0.8329, 0.9995, 0.5348], ["Si", 0.6669, 0.1673, 0.5353], ["Si", 0.8342, 0.4996, 0.535], ["Si", 0.0006, 0.8341, 0.5344], ["Si", 0.9997, 0.3331, 0.535], ["C", 0.1667, 0.5, 0.5215], ["C", 0.3333, 0.8333, 0.5215], ["C", 0.1667, 1.0, 0.5215], ["C", 0.3333, 0.3333, 0.5215], ["C", 0.5, 0.6667, 0.5215], ["C", 0.5, 0.1667, 0.5215], ["C", 0.6667, 0.5, 0.5215], ["C", 0.8333, 0.8333, 0.5215], ["C", 0.6667, 1.0, 0.5215], ["C", 0.8333, 0.3333, 0.5215], ["C", 0.0, 0.6667, 0.5215], ["C", 0.0, 0.1667, 0.5215], ["Si", 0.1667, 0.5, 0.4808], ["Si", 0.3333, 0.8333, 0.4808], ["Si", 0.1667, 1.0, 0.4808], ["Si", 0.3333, 0.3333, 0.4808], ["Si", 0.5, 0.6667, 0.4808], ["Si", 0.5, 0.1667, 0.4808], ["Si", 0.6667, 0.5, 0.4808], ["Si", 0.8333, 0.8333, 0.4808], ["Si", 0.6667, 1.0, 0.4808], ["Si", 0.8333, 0.3333, 0.4808], ["Si", 0.0, 0.6667, 0.4808], ["Si", 0.0, 0.1667, 0.4808], ["C", 0.1667, 0.6667, 0.4672], ["C", 0.3333, 0.0, 0.4672], ["C", 0.1667, 0.1667, 0.4672], ["C", 0.3333, 0.5, 0.4672], ["C", 0.5, 0.8333, 0.4672], ["C", 0.5, 0.3333, 0.4672], ["C", 0.6667, 0.6667, 0.4672], ["C", 0.8333, 0.0, 0.4672], ["C", 0.6667, 0.1667, 0.4672], ["C", 0.8333, 0.5, 0.4672], ["C", 0.0, 0.8333, 0.4672], ["C", 0.0, 0.3333, 0.4672], ["Si", 0.1667, 0.6667, 0.4266], ["Si", 0.3333, 0.0, 0.4266], ["Si", 0.1667, 0.1667, 0.4266], ["Si", 0.3333, 0.5, 0.4266], ["Si", 0.5, 0.8333, 0.4266], ["Si", 0.5, 0.3333, 0.4266], ["Si", 0.6667, 0.6667, 0.4266], ["Si", 0.8333, 0.0, 0.4266], ["Si", 0.6667, 0.1667, 0.4266], ["Si", 0.8333, 0.5, 0.4266], ["Si", 0.0, 0.8333, 0.4266], ["Si", 0.0, 0.3333, 0.4266], ["C", 1.0, 0.5, 0.4132], ["C", 0.1667, 0.8333, 0.4132], ["C", 0.0, 0.0, 0.4132], ["C", 0.1667, 0.3333, 0.4132], ["C", 0.3333, 0.6667, 0.4132], ["C", 0.3333, 0.1667, 0.4132], ["C", 0.5, 0.5, 0.4132], ["C", 0.6667, 0.8333, 0.4132], ["C", 0.5, 1.0, 0.4132], ["C", 0.6667, 0.3333, 0.4132], ["C", 0.8333, 0.6667, 0.4132], ["C", 0.8333, 0.1667, 0.4132], ["Si", 1.0, 0.5, 0.3725], ["Si", 0.1667, 0.8333, 0.3725], ["Si", 0.0, 0.0, 0.3725], ["Si", 0.1667, 0.3333, 0.3725], ["Si", 0.3333, 0.6667, 0.3725], ["Si", 0.3333, 0.1667, 0.3725], ["Si", 0.5, 0.5, 0.3725], ["Si", 0.6667, 0.8333, 0.3725], ["Si", 0.5, 1.0, 0.3725], ["Si", 0.6667, 0.3333, 0.3725], ["Si", 0.8333, 0.6667, 0.3725], ["Si", 0.8333, 0.1667, 0.3725], ["C", 0.1667, 0.6667, 0.359], ["C", 0.3333, 0.0, 0.359], ["C", 0.1667, 0.1667, 0.359], ["C", 0.3333, 0.5, 0.359], ["C", 0.5, 0.8333, 0.359], ["C", 0.5, 0.3333, 0.359], ["C", 0.6667, 0.6667, 0.359], ["C", 0.8333, 0.0, 0.359], ["C", 0.6667, 0.1667, 0.359], ["C", 0.8333, 0.5, 0.359], ["C", 0.0, 0.8333, 0.359], ["C", 0.0, 0.3333, 0.359], ["H", 0.1667, 0.6667, 0.336], ["H", 0.3333, 0.0, 0.336], ["H", 0.1667, 0.1667, 0.336], ["H", 0.3333, 0.5, 0.336], ["H", 0.5, 0.8333, 0.336], ["H", 0.5, 0.3333, 0.336], ["H", 0.6667, 0.6667, 0.336], ["H", 0.8333, 0.0, 0.336], ["H", 0.6667, 0.1667, 0.336], ["H", 0.8333, 0.5, 0.336], ["H", 0.0, 0.8333, 0.336], ["H", 0.0, 0.3333, 0.336], ["Si", 0.9927, 0.4971, 0.9996], ["Si", 0.1628, 0.8325, 0.9998], ["Si", 0.003, 0.0054, 0.0004], ["Si", 0.1646, 0.3283, 1.0], ["Si", 0.3306, 0.6634, 0.9987], ["Si", 0.3351, 0.1662, 0.0017], ["Si", 0.5033, 0.5038, 0.9999], ["Si", 0.6679, 0.8406, 1.0], ["Si", 0.4937, 0.0032, 0.0007], ["Si", 0.6708, 0.3358, 0.0009], ["Si", 0.8265, 0.6664, 0.0004], ["Si", 0.8284, 0.1612, 0.0004], ["C", 0.1634, 0.6639, 0.0121], ["C", 0.3285, 0.9978, 0.0149], ["C", 0.1695, 0.1673, 0.0146], ["C", 0.3325, 0.4978, 0.0123], ["C", 0.4967, 0.8347, 0.0121], ["C", 0.5024, 0.3355, 0.0131], ["C", 0.6644, 0.672, 0.0139], ["C", 0.8349, 0.001, 0.0144], ["C", 0.6648, 0.1662, 0.0137], ["C", 0.8325, 0.5032, 0.0145], ["C", 0.9961, 0.8334, 0.0124], ["C", 0.9972, 0.3315, 0.0123], ["Si", 0.1659, 0.6659, 0.0534], ["Si", 0.3322, 0.9992, 0.0546], ["Si", 0.1673, 0.1666, 0.0545], ["Si", 0.3332, 0.4993, 0.0536], ["Si", 0.4991, 0.8334, 0.0535], ["Si", 0.5006, 0.3339, 0.054], ["Si", 0.6663, 0.6681, 0.0542], ["Si", 0.8337, 0.9999, 0.0544], ["Si", 0.6663, 0.1664, 0.0542], ["Si", 0.8334, 0.5008, 0.0545], ["Si", 0.999, 0.8333, 0.0537], ["Si", 0.9993, 0.3328, 0.0536], ["C", 0.1667, 0.5, 0.0675], ["C", 0.3333, 0.8333, 0.0675], ["C", 0.1667, 1.0, 0.0675], ["C", 0.3333, 0.3333, 0.0675], ["C", 0.5, 0.6667, 0.0675], ["C", 0.5, 0.1667, 0.0675], ["C", 0.6667, 0.5, 0.0675], ["C", 0.8333, 0.8333, 0.0675], ["C", 0.6667, 1.0, 0.0675], ["C", 0.8333, 0.3333, 0.0675], ["C", 0.0, 0.6667, 0.0675], ["C", 0.0, 0.1667, 0.0675], ["Si", 0.1667, 0.5, 0.1082], ["Si", 0.3333, 0.8333, 0.1082], ["Si", 0.1667, 1.0, 0.1082], ["Si", 0.3333, 0.3333, 0.1082], ["Si", 0.5, 0.6667, 0.1082], ["Si", 0.5, 0.1667, 0.1082], ["Si", 0.6667, 0.5, 0.1082], ["Si", 0.8333, 0.8333, 0.1082], ["Si", 0.6667, 1.0, 0.1082], ["Si", 0.8333, 0.3333, 0.1082], ["Si", 0.0, 0.6667, 0.1082], ["Si", 0.0, 0.1667, 0.1082], ["C", 0.1667, 0.6667, 0.1218], ["C", 0.3333, 0.0, 0.1218], ["C", 0.1667, 0.1667, 0.1218], ["C", 0.3333, 0.5, 0.1218], ["C", 0.5, 0.8333, 0.1218], ["C", 0.5, 0.3333, 0.1218], ["C", 0.6667, 0.6667, 0.1218], ["C", 0.8333, 0.0, 0.1218], ["C", 0.6667, 0.1667, 0.1218], ["C", 0.8333, 0.5, 0.1218], ["C", 0.0, 0.8333, 0.1218], ["C", 0.0, 0.3333, 0.1218], ["Si", 0.1667, 0.6667, 0.1624], ["Si", 0.3333, 0.0, 0.1624], ["Si", 0.1667, 0.1667, 0.1624], ["Si", 0.3333, 0.5, 0.1624], ["Si", 0.5, 0.8333, 0.1624], ["Si", 0.5, 0.3333, 0.1624], ["Si", 0.6667, 0.6667, 0.1624], ["Si", 0.8333, 0.0, 0.1624], ["Si", 0.6667, 0.1667, 0.1624], ["Si", 0.8333, 0.5, 0.1624], ["Si", 0.0, 0.8333, 0.1624], ["Si", 0.0, 0.3333, 0.1624], ["C", 1.0, 0.5, 0.1758], ["C", 0.1667, 0.8333, 0.1758], ["C", 0.0, 0.0, 0.1758], ["C", 0.1667, 0.3333, 0.1758], ["C", 0.3333, 0.6667, 0.1758], ["C", 0.3333, 0.1667, 0.1758], ["C", 0.5, 0.5, 0.1758], ["C", 0.6667, 0.8333, 0.1758], ["C", 0.5, 1.0, 0.1758], ["C", 0.6667, 0.3333, 0.1758], ["C", 0.8333, 0.6667, 0.1758], ["C", 0.8333, 0.1667, 0.1758], ["Si", 1.0, 0.5, 0.2165], ["Si", 0.1667, 0.8333, 0.2165], ["Si", 0.0, 0.0, 0.2165], ["Si", 0.1667, 0.3333, 0.2165], ["Si", 0.3333, 0.6667, 0.2165], ["Si", 0.3333, 0.1667, 0.2165], ["Si", 0.5, 0.5, 0.2165], ["Si", 0.6667, 0.8333, 0.2165], ["Si", 0.5, 1.0, 0.2165], ["Si", 0.6667, 0.3333, 0.2165], ["Si", 0.8333, 0.6667, 0.2165], ["Si", 0.8333, 0.1667, 0.2165], ["C", 0.1667, 0.6667, 0.23], ["C", 0.3333, 0.0, 0.23], ["C", 0.1667, 0.1667, 0.23], ["C", 0.3333, 0.5, 0.23], ["C", 0.5, 0.8333, 0.23], ["C", 0.5, 0.3333, 0.23], ["C", 0.6667, 0.6667, 0.23], ["C", 0.8333, 0.0, 0.23], ["C", 0.6667, 0.1667, 0.23], ["C", 0.8333, 0.5, 0.23], ["C", 0.0, 0.8333, 0.23], ["C", 0.0, 0.3333, 0.23], ["H", 0.1667, 0.6667, 0.253], ["H", 0.3333, 0.0, 0.253], ["H", 0.1667, 0.1667, 0.253], ["H", 0.3333, 0.5, 0.253], ["H", 0.5, 0.8333, 0.253], ["H", 0.5, 0.3333, 0.253], ["H", 0.6667, 0.6667, 0.253], ["H", 0.8333, 0.0, 0.253], ["H", 0.6667, 0.1667, 0.253], ["H", 0.8333, 0.5, 0.253], ["H", 0.0, 0.8333, 0.253], ["H", 0.0, 0.3333, 0.253], ["B", 0.5706, 0.2304, 0.7359], ["O", 0.3295, 0.6457, 0.9644], ["O", 0.7972, 0.592, 0.6985], ["B", 0.86, 0.1262, 0.8634], ["O", 0.4153, 0.0614, 0.6632], ["O", 0.8988, 0.1835, 0.8369], ["O", 0.3146, 0.7708, 0.924], ["B", 0.6925, 0.5213, 0.7183], ["O", 0.9618, 0.2871, 0.792], ["B", 0.0522, 0.2274, 0.7908], ["O", 0.1523, 0.2975, 0.9653], ["B", 0.6667, 0.8743, 0.7751], ["Al", 0.1907, 0.8278, 0.9297], ["O", 0.7255, 0.0894, 0.8739], ["O", 0.7363, 0.4248, 0.7834], ["O", 0.3153, 0.7655, 0.6669], ["Al", 0.9694, 0.7243, 0.8274], ["O", 0.7534, 0.5077, 0.8789], ["O", 0.22, 0.516, 0.9222], ["B", 0.8262, 0.47, 0.8085], ["O", 0.005, 0.0838, 0.7906], ["B", 0.5197, 0.0392, 0.651], ["B", 0.0431, 0.4752, 0.6524], ["O", 0.674, 0.0058, 0.7775], ["O", 0.5123, 0.9966, 0.6238], ["O", 0.5589, 0.1484, 0.7069], ["B", 0.3223, 0.1883, 0.7248], ["O", 0.7689, 0.1168, 0.7113], ["B", 0.5737, 0.403, 0.6375], ["B", 0.2769, 0.7857, 0.6938], ["O", 0.174, 0.6667, 0.7085], ["O", 0.443, 0.2381, 0.7404], ["O", 0.6642, 0.5487, 0.9224], ["O", 0.477, 0.0237, 0.9655], ["O", 0.4727, 0.0159, 0.7945], ["O", 0.8073, 0.133, 0.9652], ["B", 0.0291, 0.1994, 0.8998], ["B", 0.8286, 0.6935, 0.6773], ["Al", 0.8619, 0.0231, 0.6409], ["B", 0.4423, 0.3131, 0.8401], ["B", 0.8675, 0.0699, 0.7041], ["O", 0.7963, 0.6474, 0.9653], ["O", 0.9314, 0.5472, 0.7504], ["O", 0.3366, 0.0256, 0.9247], ["O", 0.9681, 0.7647, 0.6665], ["Al", 0.3489, 0.2113, 0.6605], ["O", 0.4423, 0.2018, 0.855], ["B", 0.6939, 0.4998, 0.853], ["B", 0.7899, 0.4494, 0.7569], ["O", 0.5018, 0.71, 0.6619], ["B", 0.1157, 0.4744, 0.9014], ["O", 0.9596, 0.4815, 0.9645], ["O", 0.3461, 0.1553, 0.9662], ["O", 0.34, 0.6689, 0.6236], ["O", 0.8315, 0.3587, 0.8235], ["O", 0.9426, 0.057, 0.7268], ["B", 0.073, 0.5322, 0.7], ["B", 0.0879, 0.1673, 0.951], ["Al", 0.496, 0.5806, 0.7553], ["O", 0.8206, 0.4475, 0.9223], ["O", 0.6965, 0.348, 0.9657], ["O", 0.0895, 0.5622, 0.8846], ["O", 0.3209, 0.1282, 0.6979], ["B", 0.0683, 0.6797, 0.8826], ["O", 0.6996, 0.3934, 0.732], ["B", 0.8927, 0.2764, 0.8174], ["O", 0.3607, 0.977, 0.876], ["B", 0.5841, 0.0613, 0.7751], ["O", 0.3282, 0.5125, 0.735], ["O", 0.1493, 0.4452, 0.6607], ["O", 0.032, 0.3282, 0.8961], ["B", 0.9886, 0.7603, 0.6374], ["O", 0.5323, 0.4941, 0.6233], ["B", 0.0658, 0.0579, 0.7346], ["O", 0.5528, 0.4485, 0.8468], ["O", 0.6804, 0.8703, 0.9647], ["B", 0.6341, 0.7461, 0.6517], ["B", 0.6638, 0.5725, 0.9512], ["B", 0.2904, 0.6467, 0.9361], ["O", 0.0024, 0.4886, 0.6255], ["O", 0.2352, 0.2825, 0.6682], ["O", 0.1279, 0.7727, 0.7659], ["O", 0.6548, 0.3523, 0.6234], ["O", 0.6178, 0.17, 0.7563], ["O", 0.2971, 0.9886, 0.8273], ["B", 0.6765, 0.0587, 0.9013], ["B", 0.4274, 0.0301, 0.9016], ["O", 0.4493, 0.47, 0.7849], ["B", 0.4042, 0.055, 0.6941], ["O", 0.9528, 0.0985, 0.8792], ["O", 0.3315, 0.1737, 0.6236], ["O", 0.627, 0.0473, 0.6689], ["O", 0.6061, 0.5583, 0.7305], ["B", 0.201, 0.4593, 0.7273], ["O", 0.3359, 0.2882, 0.8212], ["O", 0.0514, 0.7447, 0.9065], ["O", 0.1978, 0.1846, 0.733], ["O", 0.566, 0.0835, 0.9089], ["O", 0.0181, 0.0355, 0.9654], ["O", 0.0874, 0.1616, 0.9219], ["O", 0.5328, 0.5183, 0.9649], ["O", 0.8828, 0.0347, 0.6773], ["O", 0.1626, 0.8405, 0.9654], ["O", 0.195, 0.328, 0.7874], ["B", 0.7452, 0.5018, 0.9082], ["O", 0.0609, 0.9335, 0.7447], ["O", 0.7908, 0.558, 0.8296], ["O", 0.3369, 0.916, 0.7069], ["O", 0.7295, 0.0053, 0.9215], ["O", 0.5561, 0.761, 0.7617], ["O", 0.9721, 0.8689, 0.8117], ["O", 0.0732, 0.4201, 0.7174], ["O", 0.0639, 0.7304, 0.8563], ["B", 0.3657, 0.0543, 0.852], ["B", 0.3444, 0.0088, 0.7994], ["B", 0.3848, 0.7137, 0.6506], ["B", 0.1883, 0.3472, 0.6504], ["B", 0.9153, 0.939, 0.797], ["B", 0.3306, 0.3645, 0.7974], ["O", 0.9766, 0.6024, 0.7999], ["O", 0.8617, 0.6792, 0.6223], ["B", 0.0146, 0.6421, 0.7715], ["B", 0.6576, 0.1059, 0.6959], ["O", 0.1685, 0.321, 0.6219], ["O", 0.6917, 0.842, 0.6271], ["B", 0.7369, 0.0017, 0.9507], ["O", 0.8392, 0.1546, 0.6238], ["O", 0.9893, 0.9956, 0.6232], ["O", 0.1237, 0.8169, 0.6249], ["O", 0.7768, 0.8583, 0.787], ["O", 0.9846, 0.5018, 0.6767], ["B", 0.1499, 0.911, 0.7627], ["O", 0.2604, 0.017, 0.7777], ["B", 0.8266, 0.4268, 0.9511], ["O", 0.7225, 0.7197, 0.668], ["O", 0.5271, 0.359, 0.6643], ["B", 0.3917, 0.071, 0.9533]]}, "definitions": "The barrier for holes is the channel's valence edge less the insulator's, and that for electrons is the insulator's conduction edge less the channel's. By our own rule, the glass's valence edge passes over one filled level for every 20 anions, which in oxides usually puts it 0.2 to 0.7 eV under the highest, and with nitrogen can put it further. Its conduction edge passes over up to as many empty levels that are spread over fewer than ten atoms.", "run_times": ["r²SCAN and HSE06 on the channel's crystal (8 atoms): 8 s on 16 vCPUs (Intel Xeon).", "melt, quench and vibrations of the glass with PET-MAD, 6 runs (130 atoms): 1,109 to 1,446 s each on 4 vCPUs (Intel Xeon).", "r²SCAN relaxation of the glass in the DFT code, 6 runs (130 atoms): 233 to 2,054 s each on 16 vCPUs (AMD EPYC, Intel Xeon).", "levels of the glass in the DFT code, once with HSE06 and twice with dielectric-dependent PBE0, 6 runs (130 atoms): 219 to 491 s each on 16 vCPUs (AMD EPYC, Intel Xeon).", "melt and quench of the insulator on the channel with PET-MAD, 10 runs (305 atoms): 777 to 4,238 s each on 16 vCPUs (AMD EPYC, Intel Xeon).", "r²SCAN relaxation of the stack in the DFT code, 10 runs (401 atoms): 244 to 392 s each on 16 vCPUs (AMD EPYC, Intel Xeon)."]}